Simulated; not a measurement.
{"formula": "La2C3", "space_group": "I-43d", "property": "optical response and colour of a metal", "method": {"name": "r²SCAN", "program": "dft", "known_error": "In our tests on 21 metals, its reflectance near 633 nm missed the measured one by 4 percentage points in the median, but by 19 to 28 in copper, TiN and AuAl₂, and in an earlier test by 38 in VN."}, "notes": ["The spectrum is that of independent particles, without local fields or spin–orbit coupling. The free electrons' damping isn't calculated, but taken as 0.1 eV. The transitions between bands are smeared by 0.1 eV, and their lifetimes, which would smooth peaks and dips, are left out.", "A reflectance is a flat surface's at normal incidence, and the colour is that of its mirror reflection in daylight. They and ε are means over polarisations. The film is free-standing and has that mean ε, and the sunlight is AM1.5G. The sphere is far smaller than the wavelength, and a value for a range is a mean over photon energy. The dip is the lowest clear local minimum from 390 to 750 nm, and its place is only rough.", "r²SCAN misplaces the f levels of La, so the transitions from or to them are unreliable.", "The lowest plasmon is taken as the first energy at which ε₁ rises through zero with an ε₂ under 2, or under 5 if that zero is sharp. The strongest peak of energy loss can lie far higher. Over 8 eV ε₁ often grazes zero, so the plasmon can be many eV wide, and another zero could have counted. Its energy hasn't been tested against measurement."], "structure": {"cell": {"a": 8.835}, "sites": [["La", "16c", 0.0521, 0.0521, 0.0521], ["C", "24d", 0.3004, 0, 0.25]], "relaxed_in": "r²SCAN", "starting_structure": "a measured one from the Crystallography Open Database"}, "values": {"unscreened_plasma_energy_of_free_electrons_eV": 1.4, "lowest_plasmon_eV": 12.84, "interband_onset_eV": null, "reflectance_percent": {"450 nm": 23, "550 nm": 39, "633 nm": 45, "650 nm": 49}, "permittivity_at_633_nm": {"ε1": -2.5, "ε2": 5.9}, "dip_in_reflectance": {"wavelength_nm": 580, "reflectance_percent": 35}, "interband_ε2": {"0.5 eV": 68, "0.75 eV": 55, "1 eV": 39, "1.25 eV": 24, "1.5 eV": 13, "2 eV": 5.7, "3 eV": 3.7, "5 eV": 6.3}, "plasmonic_quality_−ε1/ε2_at_633_nm": 0.43, "colour_CIELAB": {"L*": 68, "a*": -8, "b*": 18, "C*": 20}, "sunlight_absorbed_by_an_opaque_piece_percent": 47, "daylight_through_a_10_nm_film_percent": 52, "absorption_of_a_small_sphere_in_water_um2_per_um3": {"400 to 700 nm": 33, "700 to 1350 nm": 8.3}, "mean_interband_ε2_from_800_to_2500_nm": 38}, "ground_state": {"method": "r²SCAN", "program": "dft", "energy_above_hull_meV_per_atom": 14, "magnetic_order": "none"}, "notes_on_the_results": {"notes": ["The mean ε₁ first rises through zero at 2.11 eV, but with an ε₂ of 6.4 that is too damped to count as a plasmon. The lowest zero that is sharp, or has little loss, is the plasmon at 12.84 eV.", "Up to 8 eV, the mean ε₂ of the transitions between bands has local peaks of 7.0 at 4.6 eV and 6.1 at 6.9 eV. It is already over 1 at 0.3 eV, the lowest energy that is looked at, so no onset is given. A clear window, in which it stays under 1 just above the plasmon, is looked for only where the plasmon lies under 5 eV.", "Between 0.5 and 5 eV, a small sphere of it in water absorbs with its most prominent peak at 2.56 eV, where its cross-section for each volume is 49 μm² per μm³ and ε is −1.3 + 4.5i. The sphere's plasmon needs ε₁ near −3.5 and a small ε₂."]}, "run_times": {"this_property": ["r²SCAN single point with independent-particle optics (20 atoms, 6×6×6 k-mesh, 198 empty bands): 30 min on 4 vCPUs (AMD EPYC)."]}}